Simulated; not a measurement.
{"formula": "CuMg2InS4", "space_group": "I-42m", "property": "point defect", "of": {"defect": "Eu on In's site"}, "method": {"name": "r²SCAN supercell at one k-point, searched from several starting structures in PBEsol, corrected for its size, and set against HSE06's band edges", "program": "VASP 6.6.1, with our DFT code for the band edges and the permittivity, and pydefect 0.10.1 for the correction", "known_error": "Levels of a 4f shell weren't checked against measurement, but in r²SCAN Eu's lay 1.1 and 2.9 eV nearer the valence band, in two crystals, than an empirical model of spectra puts them; formation energies were 0.5 eV off for Schottky and Frenkel pairs, nearly all in halides, and a like calculation of neutral oxygen vacancies was 0.8 eV off."}, "notes": ["Charges from +2 to −2 were calculated, in a supercell of 48 atoms whose images lie 10.5 Å apart. There, at one mean-value k-point, away from Γ, VASP relaxed 15 defect structures with PBEsol, and then, with r²SCAN, the best at each charge that the defect held. A relaxation stops, often at its first step in the second functional, once it is predicted to gain under 4 meV more in the first or 8 meV in the second, and that gain is counted. One that runs out of steps may have up to 50 meV left. The size correction (after Kumagai and Oba) uses a static permittivity of 7.9 to 8.0 by axis.", "Where Eu has a partly filled d or f shell, its levels are less sure, since r²SCAN misplaces such a shell. Spin–orbit coupling is left out, though it is strong in the f shell of Eu.", "The remaining notes are on the crystal's structure and ground state.", "r²SCAN puts Cu's and Ag's filled d levels too high, so such a compound's gap is typically 0.6 to 1.1 eV too narrow, and can close."], "caution": "Some of these results are doubtful; see the notes after them.", "structure": {"cell": {"a": 5.609, "c": 11.159}, "sites": [["Cu", "2a", 0, 0, 0], ["Mg", "4d", 0, 0.5, 0.25], ["In", "2b", 0, 0, 0.5], ["S", "8i", 0.2385, 0.2385, 0.1223]], "relaxed_in": "r²SCAN", "starting_structure": "a calculated one, made by putting other elements into a structure from the Materials Project or the Crystallography Open Database and relaxing it with the learned potential PET-OMat"}, "values": {"host_band_gap_eV": 2.4, "stable_charges": [0, -1], "transition_levels": [{"charges": "0/-1", "above_valence_band_eV": 1.58, "below_conduction_band_eV": 0.82}], "formation_energy_with_fermi_level_at_valence_band_top_eV": {"+1": 1.63, "0": 1.4, "-1": 2.98}, "formation_energy_with_fermi_level_in_mid_gap_eV": 1.4, "growth_for_these_energies": {"favours_the_defect": "most", "chemical_potentials_from_elements_at_0_K_eV": {"Eu": -4.53, "In": -1.27}, "in_equilibrium_with": ["the phases into which the crystal would decompose, in its place", "solid CuInS₂ from the Materials Project", "solid Eu₂CuS₃ (structure by analogy)", "solid Cu₂InS₃ from Alexandria"]}, "unpaired_electrons": {"0": 6, "-1": 7}, "capture_of_a_carrier": {"charge_before": -1, "captures": "hole", "zero_phonon_line_eV": 1.58, "relaxation_energy_eV": 0.15, "mean_phonon_energy_meV": null, "huang_rhys_factor": null, "classical_barrier_to_nonradiative_capture_eV": null, "emission_peak_if_radiative_eV": 1.43, "emission_width_at_300_K_eV": 0.21}}, "ground_state": {"method": "r²SCAN", "program": "our DFT code", "energy_above_hull_meV_per_atom": 28, "magnetic_order": "none"}, "notes_on_the_results": {"notes": ["Aligned by the mean electrostatic potential, HSE06's valence-band top lies 0.77 eV below r²SCAN's, and its conduction-band bottom 0.09 eV above r²SCAN's, whose gap is 1.54 eV with the supercell's settings. Unless it is said below, a deep level stays put while those edges move, so its depth changes by that edge's shift.", "No positive state was found to be stable in the gap (though the crossing (+1/0) lies only 0.24 eV inside the valence band).", "At a charge of 0, with six unpaired electrons and 92% of the atoms' spin on one Eu, it has 4 S at 2.71 Å, where In had 4 S at 2.48 Å. At a charge of −1, with seven unpaired electrons and 98% of the atoms' spin on one Eu, it has 4 S at 2.75 Å, where In had 4 S at 2.48 Å.", "These energies put the crystal 28 meV per atom above its competing phases of other formulas, which is within the functional's error, so it is taken as level with them, which narrows the chemical potentials' range or fixes them.", "At a charge of −1 the defect can capture a hole from the valence-band top, which frees 1.58 eV. The atoms then move, by 0.8 amu^½ Å in mass-weighted distance, and give 0.15 eV to phonons, so the emission peaks at 1.43 eV. Of that relaxation, 0.10 eV is the correction for the cell's size, mostly for the ions' polarisation beyond it. The motion and its forces are only those within the cell. They relax too little within the cell for the phonons' energy to be told from noise, but by a classical estimate the band is 0.21 eV wide at half its height at 300 K. As it came, that energy is 34 meV, for a Huang–Rhys factor of 4.5, which is only for information. The two states' parabolas cross 3.3 eV up, which is the classical barrier to capture without light. Any error in HSE06's gap passes into these energies. This isn't the light of a transition within Eu's own d or f shells, which wasn't calculated. With so little relaxation the barrier can't be told from noise either. In our tests in GaN, this method's emission peaks were 0.15 to 0.9 eV too low.", "At a charge of +1, where it isn't stable, the last carriers may be the band's own, which only so small a cell holds near the defect. Each charge's spin was set by Hund's rule. An electron that might trap itself beside it wasn't sought. Only the nearest neighbours are listed, so longer bonds may be left out. HSE06 often makes so wide a gap too narrow, by a few tenths of an eV or, in the widest, by over 2 eV, so levels may lie further from one edge or both than is given, and one just inside the true gap may be missed. The edges' error also passes into the formation energies of charged states, and of those with a shallow or localised carrier."]}, "run_times": {"this_property": ["Our DFT code, r²SCAN single point (8 atoms, 75 k-points): 8 s on 4 vCPUs (AMD EPYC).", "Our DFT code, HSE06 single point (8 atoms, 75 k-points): 22 s on 16 vCPUs (AMD EPYC).", "Our DFT code, r²SCAN single point with band energies (8 atoms, 5×5×5 k-mesh, bands at 4 k-points): 8 s on 4 vCPUs (AMD EPYC).", "Our DFT code, r²SCAN DFPT Γ-point phonons, permittivity and Born charges with their ground state (8 atoms, 5×5×5 k-mesh, further k-points of its own for the field's response): 29 s on 16 vCPUs (AMD EPYC).", "pydefect, finite-size charge corrections, 18 runs: 2 to 3 s each on 4 vCPUs, summing to 41 s.", "Its runs, timed or not, include those on the perfect crystal, and any on an element, but not those behind its hull of competing phases."]}}